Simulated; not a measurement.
{"formula": "BiAuOTe", "space_group": "P4/nmm", "property": "refractive index and optical absorption", "method": {"name": "r²SCAN with spin–orbit coupling, by independent particles, with the shift that would give HSE06's gap without the coupling, and without excitons, local fields or phonons", "program": "dft", "known_error": "In our tests it missed 15 measured gaps of compounds of Tl, Pb or Bi by 0.4 eV on average, mostly too low, and eight refractive indices were 4% too high."}, "notes": ["Each transition is smeared by 0.1 eV, which limits how well an onset is placed.", "The remaining notes are on the crystal's structure and ground state.", "The ground state's two gaps alone don't show whether spin–orbit coupling has inverted the bands.", "Without spin–orbit coupling, the gap in r²SCAN of a compound of Pb, Bi or Po can be far wider than the real one, as it is in PbTe and Bi₂Te₃.", "With spin–orbit coupling a gap in r²SCAN is usually too narrow, unless the bands are inverted, so it needn't be nearer the real one than the gap without."], "caution": "Some of these results are doubtful; see the notes after them.", "structure": {"origin_choice": 2, "cell": {"a": 4.054, "c": 10.251}, "sites": [["Bi", "2c", 0.25, 0.25, 0.3812], ["Au", "2a", 0.75, 0.25, 0], ["O", "2b", 0.75, 0.25, 0.5], ["Te", "2c", 0.25, 0.25, 0.795]], "relaxed_in": "r²SCAN", "starting_structure": "a calculated one from the Open Quantum Materials Database"}, "values": {"refractive_index_at_long_wavelengths": 4.75, "electronic_permittivity": 22.6, "refractive_index_at_589_nm": 4.06, "refractive_index_at_589_nm_by_polarisation": {"across c": 3.82, "along c": 4.51}, "birefringence_at_long_wavelengths": 0.299, "birefringence_at_589_nm": 0.69, "abbe_number": null, "onset_of_direct_absorption_at_1_per_μm_eV": 0.58, "onset_above_band_gap_eV": 0.2, "onset_of_direct_absorption_at_10_per_μm_eV": 0.93, "direct_absorption_at_589_nm_per_μm": 39, "efficiency_of_an_ideal_solar_cell_0.5_μm_thick_by_direct_absorption_percent": 8.6}, "ground_state": {"method": "r²SCAN", "program": "dft", "energy_above_hull_meV_per_atom": 99, "magnetic_order": "none"}, "notes_on_the_results": {"notes": ["Every transition is moved up by 0.30 eV, which without the coupling would make the least direct gap 0.84 eV, as in HSE06. The coupling narrows r²SCAN's least direct gap by 0.38 eV, to 0.16 eV, which the shift makes 0.46 eV. It narrows r²SCAN's band gap by 0.14 eV, and the same change turns the 0.52 eV in HSE06 into 0.39 eV.", "Some polarisation reaches 1 per μm at 0.48 eV, and at 0.75 eV all of them do, a spread of 0.27 eV. By axis, it is first reached at 0.48 eV across c and 0.75 eV along c.", "Up to 7 eV, the mean ε₂, smoothed by 0.1 eV, has peaks of 17 at 1.4 eV and 21 at 2.6 eV.", "Light of 589 nm lies above the direct gap, so the index there is the real part of a complex one, which we haven't tested and which can change fast with the wavelength. The mean index doesn't rise from 656 nm to 486, where it is 4.26 and 4.20, so it has no Abbe number.", "Sunlight (AM1.5G) offers 67.1 mA/cm² above the band gap of 0.39 eV, of which a film 500 nm thick on a mirror, with no reflection at its front, absorbs 64.4 by direct transitions. With only the radiative loss of a perfect absorber with that gap, a film's efficiency would be 8.6%. That is as uncertain as the absorption near the edge.", "Without the coupling, by the same functional and shift, absorption would reach 1 per μm at 0.92 eV, which is 0.40 eV above its band gap of 0.52 eV; the spread between polarisations would be 0.42 eV; at 589 nm the absorption would be 26 per μm and the index 3.95; a film's efficiency would be 12.0%.", "The shift exceeds the unshifted direct gap with the coupling, so the strength of the absorption near the edge is uncertain."]}, "run_times": {"this_property": ["r²SCAN single point, 2 runs (8 atoms): 8 s (64 k-points) and 9 s (256 k-points) on 4 vCPUs (AMD EPYC).", "HSE06 single point with band energies, 2 runs (8 atoms, 147 k-points): 24 s (bands at 8 k-points) and 30 s (bands at 5 k-points) on 16 vCPUs (AMD EPYC).", "r²SCAN+SOC single point with band energies (8 atoms, 100 k-points, with a search for the band edges over many further k-points): 9 s on 16 vCPUs (AMD EPYC).", "r²SCAN+SOC ground state and band symmetries (8 atoms, 144 k-points): 29 s on 16 vCPUs (AMD EPYC).", "r²SCAN+SOC single point with independent-particle optics (8 atoms, 144 k-points, 9,216-point k-mesh for the optics, 178 bands): 9.3 min on 16 vCPUs (AMD EPYC).", "r²SCAN single point with independent-particle optics (8 atoms, 144 k-points, 9,216-point k-mesh for the optics, 89 bands): 54 s on 16 vCPUs (AMD EPYC).", "r²SCAN single point with independent-particle optics (8 atoms, 196 k-points, 98-point k-mesh for the optics, 89 bands, k·p interpolation between the k-points): 38 s on 4 vCPUs (AMD EPYC).", "Together these used 3.2 vCPU-hours."]}}